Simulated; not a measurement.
{"formula": "CrMn2", "space_group": "P-3m1", "property": "magnetic ground state among collinear orders", "method": {"name": "r²SCAN", "program": "dft", "known_error": "On metals of V to Ni other than oxides and halides in our tests, it told rightly whether a magnet has a net moment or is an antiferromagnet in 82 of 96, made strong magnets' net moments 14% too large on average, and gave moments to 13 of 22 that have no magnetic order. Its competing phases and elements may have used any of our builds. Put on one zero, their energies agreed within 0.13 meV per atom in nine of ten, but about one magnetic run in fifty ended in another state."}, "notes": ["The moments are spins alone, and a site's is that within a sphere whose radius is about 0.4 of its atom's shortest bond.", "r²SCAN puts the magnetic metals Cr, Fe and Co too low in energy beside many of their compounds, so one that has been made can seem unstable, most of all where that element is among its competing phases.", "Plain r²SCAN's moments in the antiferromagnetic metals that we tested were about right where the measured ones are large, but 1 to 2 μB too high where those are about 2 μB or less. Plain r²SCAN also gives moments, small or large, to many metals that have no magnetic order.", "r²SCAN's large moments on Cr or Mn made several metals' volumes over 5% too large in our tests."], "caution": "Some of these results are doubtful; see the notes after them.", "structure": {"cell": {"a": 4.346, "c": 2.669}, "sites": [["Cr", "1a", 0, 0, 0], ["Mn", "2d", "1/3", "2/3", 0.328]], "relaxed_in": "r²SCAN", "starting_structure": "a calculated one from the Alexandria database"}, "values": {"magnetic_order": "antiferromagnetic", "kind_of_order_is_decided_in_this_method": true, "net_moment_μB_per_formula_unit": 0.0, "site_moments_μB": {"Cr": [3.19, -3.19], "Mn": [3.74, -3.74]}, "list_of_orders": [{"order": "the ground state's order (spins opposed in all of the Cr–Mn pairs at 2.59 Å and all of the Mn–Mn pairs at 2.69 Å)", "energy_meV_per_magnetic_atom": -9.7}, {"order": "Cr opposed to Mn (spins opposed in all of the Cr–Mn pairs at 2.59 Å and none of the Mn–Mn pairs at 2.69 Å)", "energy_meV_per_magnetic_atom": 0}, {"order": "spins opposed in 2/3 of the Cr–Mn pairs at 2.59 Å and 1/3 of the Mn–Mn pairs at 2.69 Å", "energy_meV_per_magnetic_atom": 153}]}, "ground_state": {"method": "r²SCAN", "program": "dft", "energy_above_hull_meV_per_atom": 29}, "notes_on_the_results": {"notes": ["By their coarse meshes of k-points, the list's energies can be several meV off.", "Spins are opposed in all of the Cr–Mn pairs at 2.66 Å and in all of the Cr–Cr pairs at 2.67 Å.", "This is the lowest state found from 15 collinear starts. The list's distances and energies, per Cr or Mn atom, are from rougher runs with fewer k-points, on the structure relaxed from parallel spins. With the two compared states relaxed and with the full k-points, this state lies 33 meV per Cr or Mn atom below the state that parallel spins led to. Some spins of a parallel start turned over by themselves, so there is no relaxed parallel state to compare with. The list leaves out further states, from +192 up.", "This order ends lower than in the list, after a relaxation that strains the crystal by up to 3.6% and shifts atoms by up to 0.08 Å."]}}